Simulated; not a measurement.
{"formula": "MgGaAlSe4", "space_group": "I-4", "property": "refractive index and optical absorption", "method": {"name": "r²SCAN+rVV10 by independent particles, moved to HSE06's gap, without excitons, local fields, phonons or spin–orbit coupling", "program": "dft", "known_error": "In our tests on 54 crystals with direct gaps over 1.2 eV, it missed the refractive index measured below the gap by 3% on average, while Abbe numbers were about a quarter too high, and absorption near the edge was often only half the measured."}, "notes": ["The onsets share the error of HSE06's gap. In our tests on 150 semiconductors to which it gave 1 to 4 eV, HSE06 missed the measured gap by 0.3 eV on average, and was up to about 1 eV too narrow in ionic ones.", "The remaining notes are on the crystal's structure and ground state.", "The gap in r²SCAN+rVV10 is typically 20 to 30% too narrow, by our tests."], "caution": "Some of these results are doubtful; see the notes after them.", "structure": {"cell": {"a": 5.729, "c": 10.701}, "sites": [["Mg", "2a", 0, 0, 0], ["Ga", "2b", 0, 0, 0.5], ["Al", "2c", 0, 0.5, 0.25], ["Se", "8g", 0.2335, 0.2419, 0.636]], "relaxed_in": "r²SCAN+rVV10", "starting_structure": "a calculated one, made by putting other elements into a structure from the Materials Project or the Crystallography Open Database and relaxing it with the learned potential PET-OMat"}, "values": {"refractive_index_at_long_wavelengths": 2.36, "electronic_permittivity": 5.57, "refractive_index_at_589_nm": 2.49, "refractive_index_at_589_nm_by_polarisation": {"across c": 2.48, "along c": 2.51}, "birefringence_at_long_wavelengths": 0.018, "birefringence_at_589_nm": 0.029, "abbe_number": 14, "onset_of_direct_absorption_at_1_per_μm_eV": 3.29, "onset_above_band_gap_eV": 0.03, "onset_of_direct_absorption_at_10_per_μm_eV": 3.87, "direct_absorption_at_589_nm_per_μm": 0, "efficiency_of_an_ideal_solar_cell_0.5_μm_thick_by_direct_absorption_percent": 2.3}, "ground_state": {"method": "r²SCAN+rVV10", "program": "dft", "energy_above_hull_meV_per_atom": 1, "magnetic_order": "none"}, "notes_on_the_results": {"notes": ["Every transition is moved up by 0.45 eV, which makes the least direct gap 3.27 eV, as in HSE06. That is also its band gap.", "The transition across r²SCAN+rVV10's least direct gap, at Γ, is allowed: its Kane energy 2|p|²/m is 6.57 eV, as a mean over polarisations (9.9 across c and 0.00 along c). That is summed over the 2 transitions within about 0.03 eV of the lowest. Another strong transition lies only 0.03 eV higher, and isn't counted.", "The polarisations' onsets lie close together: their spread, from where one reaches 1 per μm to where all do, is 0.02 eV.", "Up to 10 eV, the mean ε₂, smoothed, has peaks of 4.3 at 4.2 eV and 11 at 6.5 eV.", "Spin–orbit coupling, which is left out, narrows the least direct gap by 0.14 eV, and may move the onsets by as much."]}, "run_times": {"this_property": ["HSE06 single point with band energies (7 atoms, 4×4×4 k-mesh, bands at 2 k-points): 24 s on 16 vCPUs (AMD EPYC).", "r²SCAN+rVV10 single point with independent-particle optics, 2 runs (7 atoms, 5×5×5 k-mesh): 25 s (1 k-point for the optics, 15 empty bands) and 2.0 min (33 empty bands) on 4 vCPUs (AMD EPYC).", "Together these used 16 vCPU-minutes."]}}